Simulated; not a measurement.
{"formula": "Cs2KYBr6", "space_group": "P2_1/c", "property": "band gap", "method": {"name": "HSE06, without phonons or spin–orbit coupling, but for the values that name the coupling", "program": "dft"}, "notes": ["Coordinates of k are in the reciprocal axes of the conventional cell."], "values": {"band_gap_eV": 5.75, "gap_type": "indirect", "valence_top_at": "zone-boundary point k = (0.5, 0.5, −0.5)", "conduction_bottom_at": "Γ", "least_direct_gap_eV": 5.78, "least_direct_gap_at": "Γ", "band_gap_with_spin_orbit_eV": 5.67}, "structure": {"cell": {"a": 7.962, "b": 8.353, "c": 14.147, "beta": 124.52}, "sites": [["Cs", "4e", 0.271, 0.0617, 0.7512], ["K", "2a", 0, 0, 0], ["Y", "2d", 0.5, 0, 0.5], ["Br", "4e", 0.2001, 0.0076, 0.2653], ["Br", "4e", 0.2444, 0.6823, 0.0333], ["Br", "4e", 0.3509, 0.2181, 0.0323]], "relaxed_in": "r²SCAN+rVV10", "starting_structure": "a calculated one from the Alexandria database"}, "ground_state": {"method": "r²SCAN+rVV10", "program": "dft", "energy_above_hull_meV_per_atom": 10, "band_gap_eV": 4.95, "magnetic_order": "none"}, "notes_on_the_results": {"notes": ["The gap with spin–orbit coupling is HSE06's, less the 0.08 eV that the coupling takes from the gap in r²SCAN on this structure.", "In r²SCAN the coupling makes the gap direct."], "on_the_method": {"known_error": "In our tests on ten ionic halides to which it gave 4 to 6 eV, HSE06 was 1.1 to 2.6 eV narrower than the measured band gap."}}, "run_times": {"this_property": ["HSE06 single point with band energies (20 atoms, 8 k-points, bands at 6 k-points): 34 s on 32 vCPUs (Intel Xeon).", "r²SCAN single point (20 atoms, 18 k-points): 29 s on 4 vCPUs (Intel Xeon).", "r²SCAN single point (20 atoms, 60 k-points): 15 s on 16 vCPUs (Intel Xeon).", "r²SCAN single point with band energies, 3 runs (20 atoms, 18 k-points): from 6 s (bands at 10 k-points) to 35 s (bands at 41 k-points) on 16 vCPUs, summing to 75 s.", "r²SCAN+SOC single point with band energies (20 atoms, 18 k-points, with a search for the band edges over many further k-points): 17 s on 16 vCPUs (AMD EPYC).", "Together these used 49 vCPU-minutes.", "Of these, the runs added for a study of the band edges with spin–orbit coupling (methods run: r²SCAN, r²SCAN+SOC) used 30 vCPU-minutes.", "A calculation may also rest on runs that weren't added for it."]}}